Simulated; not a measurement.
{"material": "ScPt on 3C-SiC(001)", "family": "contacts to silicon carbide", "design": {"semiconductor": "3C-SiC", "face": "(001)", "contact": "ScPt"}, "name": "ScPt on 3C-SiC(001)", "semiconductor": "3C-SiC", "semiconductor_face": "(001)", "contact": "ScPt", "contact_structure": "relaxed from COD 1523662", "contact_space_group": "Pm-3m", "spin": "none, so any magnetic order is left out", "terminating_element": null, "segregated_element": null, "method": "Periodic cells of alternating semiconductor and contact, each with two interfaces and its own orientation of the contact, which takes the strain. The learned potential PET-MAD chose each cell's endings and arrangement. Our DFT code then relaxed all but the semiconductor's middle in r²SCAN (PAW, 480 eV). A barrier joins r²SCAN's Fermi level to the bulk's HSE06 band edges through the electrostatic potential in that middle, with spin–orbit coupling in the valence edge. It and the interface energy are means of the cell's two interfaces. The interface energy is against the bulk semiconductor and the strained contact, whose strain energy is the learned potential's, at the chemical potentials given, which are in the middle of any range that is left free, and against the pure element for any added atoms. That with no reservoir has each cell at the potentials that favour it least, of those that the two crystals allow. A relaxation has settled once its forces are under 0.12 eV/Å and the next step promises under 0.03 eV, or once they are under 0.35 eV/Å and two steps have gained under 0.03 eV.", "check_against_measurements": {"summary": "This method failed its comparison with measurements on such contacts. Against 8 published barriers of cleanly laid or reacted contacts on bare 6H-SiC, it was 0.39 eV off (root mean square), and 0.18 eV too high on average. Seven more, on oxygen-covered 3C-SiC, were 0.71 eV too low. Over all 15, the difference between two contacts was 0.51 eV off, which is worse than the 0.41 eV of predicting none, and had the right sign in only 12 of 23 pairs that differ by 0.2 eV or more. Most compounds, and interface energies, are unchecked. The calculated gaps are 0.11 to 0.14 eV under the measured ones in Hara's thesis (Kyoto University). So these values are this method's, and aren't known to be a real contact's.", "properties": {}}, "notes": ["every interface is clean and at 0 K; the search lets the outer 3 to 4 Å of each crystal mix, which for a reactive metal can take up most or all of the contact, as that may be only 11 Å thick", "the search is short and can miss the lowest arrangement, and the barriers have no image lowering or band bending", "the k-mesh is shifted to leave out the zone's centre, so states at a band's very edge aren't sampled; a negative barrier means that the Fermi level lies in the band, and its size is rough", "VASP supplied the band edges' small steps from the k-mesh to the true extrema, and the spin–orbit shift"], "electron_barrier_eV": 0.62, "hole_barrier_eV": 1.6, "hse06_band_gap_eV": 2.22, "interface_energy_J_per_m2": 1.24, "interface_energy_with_no_reservoir_J_per_m2": 2.02, "values_are": "means over the cells", "cells_without_a_result": 0, "barrier_standard_error_eV": 0.14, "barrier_standard_error_is": "from the 0.27 eV by which such a contact's cells usually scatter", "chemical_potentials_against_the_elements_eV": {"Si": -0.36, "C": -0.36, "Sc": -1.32, "Pt": -1.32}, "cells": [{"contact_face": "(110)", "contact_strains_percent": [-0.6, -6.3], "area_angstrom2": 56.9, "formula": "C50Pt24Sc24Si54", "electron_barrier_eV": 0.42, "hole_barrier_eV": 1.81, "interface_energy_J_per_m2": 1.13, "rough_electron_barriers_at_the_semiconductors_upper_and_lower_faces_from_the_field_in_its_middle_eV": [0.21, 0.62], "k_mesh": [4, 4, 1], "largest_force_eV_per_angstrom": 0.085, "relaxation_settled": true, "thickest_mixed_layer_angstrom": 0.0, "contact_atoms": 48, "contact_atoms_over_3.6_angstrom_from_the_semiconductors": 32, "structure_from_the_learned_potential": {"lattice_angstrom": [[6.157, 0.0, 0.0], [0.0, 9.236, 0.0], [1.541, -4.609, 34.214]], "species": ["Pt", "Pt", "Pt", "Pt", "Sc", "Sc", "Sc", "Sc", "Sc", "Sc", "Sc", "Sc", "Pt", "Pt", "Pt", "Pt", "C", "C", "Si", "Si", "Si", "Si", "Si", "Si", "C", "C", "C", "C", "C", "C", "Si", "Si", "Si", "Si", "Si", "Si", "C", "C", "C", "C", "C", "C", "Si", "Si", "Si", "Si", "Si", "Si", "C", "C", "C", "C", "C", "C", "Si", "Si", "Si", "Si", "Si", "Si", "C", "C", "C", "C", "C", "C", "Si", "Si", "Si", "Si", "Si", "Si", "C", "C", "C", "C", "C", "C", "Si", "Si", "Si", "Si", "Si", "Si", "C", "C", "C", "C", "C", "C", "Si", "Si", "Si", "Si", "Si", "Si", "C", "C", "C", "C", "C", "C", "Si", "Si", "Si", "Si", "Si", "Si", "C", "C", "C", "C", "C", "C", "Si", "Si", "Si", "Si", "Si", "Si", "Sc", "Sc", "Pt", "Pt", "Sc", "Sc", "Pt", "Pt", "Pt", "Pt", "Pt", "Pt", "Sc", "Sc", "Sc", "Sc", "Pt", "Pt", "Pt", "Pt", "Sc", "Sc", "Sc", "Sc", "Pt", "Pt", "Pt", "Pt", "Sc", "Sc", "Sc", "Sc"], "cartesian_positions_angstrom": [[4.616, 3.079, -13.43], [1.538, 3.079, -13.43], [4.614, 7.696, -13.16], [1.536, 7.696, -13.16], [6.158, 5.338, -13.014], [3.079, 0.82, -13.012], [6.158, 0.82, -13.012], [3.079, 5.338, -13.014], [6.156, 3.081, -10.859], [3.078, 3.081, -10.859], [-0.0, 7.697, -10.768], [3.078, 7.697, -10.768], [4.62, 5.566, -9.978], [1.542, 5.566, -9.978], [1.54, 0.593, -9.979], [4.619, 0.593, -9.979], [4.618, 3.084, -9.245], [1.539, 3.084, -9.245], [3.079, 0.09, -8.212], [0.0, 0.09, -8.212], [6.158, 6.073, -8.211], [3.079, 6.073, -8.211], [-0.0, 3.082, -8.124], [3.078, 3.082, -8.124], [6.157, 7.7, -7.186], [3.078, 7.7, -7.186], [-0.001, 1.55, -7.032], [-0.0, 4.612, -7.033], [3.078, 1.55, -7.033], [3.078, 4.612, -7.032], [1.539, 7.698, -6.045], [4.618, 7.698, -6.046], [4.618, 1.537, -5.96], [1.539, 1.537, -5.961], [1.539, 4.624, -5.961], [4.618, 4.624, -5.96], [1.539, 3.08, -4.887], [1.539, 6.176, -4.914], [1.539, -0.016, -4.914], [4.618, 3.08, -4.887], [4.618, 6.177, -4.913], [4.618, -0.017, -4.914], [3.079, 0.0, -3.81], [3.079, 3.079, -3.81], [3.079, 6.157, -3.81], [6.157, 0.0, -3.81], [6.157, 3.079, -3.81], [6.157, 6.157, -3.81], [3.079, 1.539, -2.721], [3.079, 4.618, -2.721], [3.079, 7.696, -2.721], [6.157, 1.539, -2.721], [6.157, 4.618, -2.721], [6.157, 7.696, -2.721], [4.618, 7.696, -1.633], [4.618, 1.539, -1.633], [4.618, 4.618, -1.633], [1.539, 7.696, -1.633], [1.539, 1.539, -1.633], [1.539, 4.618, -1.633], [4.618, 0.0, -0.544], [4.618, 3.079, -0.544], [4.618, 6.157, -0.544], [1.539, 0.0, -0.544], [1.539, 3.079, -0.544], [1.539, 6.157, -0.544], [0.0, 6.157, 0.544], [0.0, 0.0, 0.544], [0.0, 3.079, 0.544], [3.079, 6.157, 0.544], [3.079, 0.0, 0.544], [3.079, 3.079, 0.544], [0.0, 7.696, 1.633], [0.0, 1.539, 1.633], [0.0, 4.618, 1.633], [3.079, 7.696, 1.633], [3.079, 1.539, 1.633], [3.079, 4.618, 1.633], [1.539, 4.618, 2.721], [1.539, 7.696, 2.721], [1.539, 1.539, 2.721], [4.618, 4.618, 2.721], [4.618, 7.696, 2.721], [4.618, 1.539, 2.721], [1.539, 6.157, 3.81], [1.539, 0.0, 3.81], [1.539, 3.079, 3.81], [4.618, 6.157, 3.81], [4.618, 0.0, 3.81], [4.618, 3.079, 3.81], [3.079, 3.078, 4.897], [3.079, 6.144, 4.896], [3.079, 0.009, 4.894], [6.157, 3.077, 4.897], [6.157, 6.143, 4.896], [6.157, 0.01, 4.894], [3.078, 7.694, 5.966], [6.157, 7.694, 5.965], [3.079, 1.553, 6.005], [0.0, 1.554, 6.006], [3.078, 4.6, 6.01], [6.156, 4.599, 6.01], [4.618, 7.694, 7.029], [1.539, 7.694, 7.029], [1.54, 1.559, 7.097], [4.618, 1.559, 7.097], [4.617, 4.59, 7.106], [1.539, 4.59, 7.106], [4.618, 9.222, 8.12], [1.539, 9.222, 8.12], [4.617, 6.167, 8.125], [1.539, 6.167, 8.125], [1.54, 3.071, 8.265], [4.619, 3.071, 8.266], [6.158, 9.183, 9.185], [3.079, 9.183, 9.185], [3.079, 6.228, 9.187], [6.157, 6.228, 9.187], [0.002, 3.043, 9.404], [3.08, 3.043, 9.404], [1.539, 5.213, 11.277], [4.617, 5.213, 11.277], [6.154, 7.702, 11.087], [3.076, 7.702, 11.087], [4.617, 0.942, 11.303], [1.538, 0.942, 11.303], [3.076, 3.08, 11.874], [6.155, 3.08, 11.874], [3.075, 5.417, 13.689], [6.154, 5.417, 13.689], [6.154, 0.759, 13.711], [3.076, 0.759, 13.711], [4.616, 7.701, 13.522], [1.538, 7.701, 13.522], [4.619, 3.092, 14.143], [1.54, 3.092, 14.143], [3.078, 7.705, 15.835], [3.076, 3.086, 16.562], [-0.001, 7.705, 15.835], [-0.003, 3.086, 16.562], [1.539, 5.433, 16.233], [1.541, 0.742, 16.24], [4.617, 5.433, 16.233], [4.619, 0.742, 16.24], [3.076, 5.416, 18.797], [3.076, 0.766, 18.799], [-0.002, 5.416, 18.797], [-0.003, 0.766, 18.799], [1.539, 3.09, 18.781], [1.54, 7.707, 18.424], [4.618, 3.09, 18.781], [4.618, 7.707, 18.424]]}, "structure_relaxed_in_r2scan": {"lattice_angstrom": [[6.157, 0.0, 0.0], [0.0, 9.236, 0.0], [1.539, -4.612, 34.325]], "species": ["Pt", "Pt", "Pt", "Pt", "Sc", "Sc", "Sc", "Sc", "Sc", "Sc", "Sc", "Sc", "Pt", "Pt", "Pt", "Pt", "C", "C", "Si", "Si", "Si", "Si", "Si", "Si", "C", "C", "C", "C", "C", "C", "Si", "Si", "Si", "Si", "Si", "Si", "C", "C", "C", "C", "C", "C", "Si", "Si", "Si", "Si", "Si", "Si", "C", "C", "C", "C", "C", "C", "Si", "Si", "Si", "Si", "Si", "Si", "C", "C", "C", "C", "C", "C", "Si", "Si", "Si", "Si", "Si", "Si", "C", "C", "C", "C", "C", "C", "Si", "Si", "Si", "Si", "Si", "Si", "C", "C", "C", "C", "C", "C", "Si", "Si", "Si", "Si", "Si", "Si", "C", "C", "C", "C", "C", "C", "Si", "Si", "Si", "Si", "Si", "Si", "C", "C", "C", "C", "C", "C", "Si", "Si", "Si", "Si", "Si", "Si", "Sc", "Sc", "Pt", "Pt", "Sc", "Sc", "Pt", "Pt", "Pt", "Pt", "Pt", "Pt", "Sc", "Sc", "Sc", "Sc", "Pt", "Pt", "Pt", "Pt", "Sc", "Sc", "Sc", "Sc", "Pt", "Pt", "Pt", "Pt", "Sc", "Sc", "Sc", "Sc"], "cartesian_positions_angstrom": [[4.617, 3.08, -13.478], [1.538, 3.08, -13.478], [4.616, 7.698, -13.206], [1.538, 7.698, -13.206], [6.156, 5.334, -12.98], [3.077, 0.825, -12.979], [6.156, 0.825, -12.979], [3.077, 5.334, -12.98], [6.159, 3.08, -10.825], [3.08, 3.08, -10.825], [0.001, 7.697, -10.762], [3.079, 7.697, -10.762], [4.619, 5.562, -10.001], [1.541, 5.562, -10.001], [1.54, 0.598, -10.001], [4.619, 0.598, -10.0], [4.619, 3.079, -9.225], [1.541, 3.079, -9.225], [3.08, 0.082, -8.198], [0.001, 0.082, -8.198], [6.158, 6.076, -8.197], [3.08, 6.076, -8.197], [0.001, 3.079, -8.118], [3.08, 3.079, -8.118], [6.158, 7.697, -7.177], [3.079, 7.697, -7.177], [0.001, 1.549, -7.029], [0.001, 4.609, -7.029], [3.079, 1.549, -7.028], [3.079, 4.608, -7.029], [1.54, 7.696, -6.048], [4.618, 7.696, -6.048], [4.618, 1.539, -5.963], [1.54, 1.538, -5.963], [1.54, 4.619, -5.963], [4.618, 4.618, -5.964], [1.539, 3.079, -4.878], [1.539, 6.172, -4.908], [1.539, -0.016, -4.908], [4.618, 3.079, -4.878], [4.618, 6.172, -4.908], [4.618, -0.015, -4.908], [3.079, 0.0, -3.81], [3.079, 3.079, -3.81], [3.079, 6.157, -3.81], [6.157, 0.0, -3.81], [6.157, 3.079, -3.81], [6.157, 6.157, -3.81], [3.079, 1.539, -2.721], [3.079, 4.618, -2.721], [3.079, 7.696, -2.721], [6.157, 1.539, -2.721], [6.157, 4.618, -2.721], [6.157, 7.696, -2.721], [4.618, 7.696, -1.633], [4.618, 1.539, -1.633], [4.618, 4.618, -1.633], [1.539, 7.696, -1.633], [1.539, 1.539, -1.633], [1.539, 4.618, -1.633], [4.618, 0.0, -0.544], [4.618, 3.079, -0.544], [4.618, 6.157, -0.544], [1.539, 0.0, -0.544], [1.539, 3.079, -0.544], [1.539, 6.157, -0.544], [0.0, 6.157, 0.544], [0.0, 0.0, 0.544], [0.0, 3.079, 0.544], [3.079, 6.157, 0.544], [3.079, 0.0, 0.544], [3.079, 3.079, 0.544], [0.0, 7.696, 1.633], [0.0, 1.539, 1.633], [0.0, 4.618, 1.633], [3.079, 7.696, 1.633], [3.079, 1.539, 1.633], [3.079, 4.618, 1.633], [1.539, 4.618, 2.721], [1.539, 7.696, 2.721], [1.539, 1.539, 2.721], [4.618, 4.618, 2.721], [4.618, 7.696, 2.721], [4.618, 1.539, 2.721], [1.539, 6.157, 3.81], [1.539, 0.0, 3.81], [1.539, 3.079, 3.81], [4.618, 6.157, 3.81], [4.618, 0.0, 3.81], [4.618, 3.079, 3.81], [3.078, 3.08, 4.898], [3.078, 6.145, 4.897], [3.078, 0.011, 4.895], [6.157, 3.08, 4.898], [6.157, 6.145, 4.897], [6.157, 0.011, 4.895], [3.078, 7.696, 5.953], [6.157, 7.696, 5.953], [3.079, 1.558, 5.998], [-0.0, 1.558, 5.998], [3.078, 4.599, 6.007], [6.157, 4.599, 6.007], [4.618, 7.696, 7.022], [1.539, 7.696, 7.022], [1.539, 1.56, 7.094], [4.618, 1.559, 7.094], [4.618, 4.596, 7.107], [1.539, 4.596, 7.107], [4.618, 9.223, 8.098], [1.539, 9.223, 8.098], [4.618, 6.174, 8.109], [1.539, 6.174, 8.109], [1.539, 3.072, 8.271], [4.617, 3.072, 8.271], [6.157, 9.186, 9.172], [3.078, 9.186, 9.172], [3.078, 6.237, 9.185], [6.157, 6.237, 9.186], [-0.001, 3.034, 9.41], [3.078, 3.034, 9.41], [1.539, 5.253, 11.302], [4.618, 5.253, 11.302], [6.157, 7.721, 11.101], [3.078, 7.721, 11.101], [4.617, 0.919, 11.314], [1.539, 0.919, 11.314], [3.078, 3.088, 11.877], [6.157, 3.088, 11.877], [3.078, 5.395, 13.724], [6.156, 5.395, 13.724], [6.156, 0.771, 13.725], [3.078, 0.771, 13.725], [4.617, 7.699, 13.532], [1.539, 7.699, 13.532], [4.617, 3.084, 14.18], [1.538, 3.084, 14.18], [3.078, 7.703, 15.828], [3.077, 3.084, 16.613], [-0.001, 7.703, 15.828], [-0.001, 3.084, 16.613], [1.538, 5.446, 16.296], [1.538, 0.726, 16.298], [4.617, 5.446, 16.296], [4.616, 0.726, 16.298], [3.078, 5.399, 18.86], [3.078, 0.777, 18.86], [-0.001, 5.399, 18.86], [-0.001, 0.777, 18.86], [1.538, 3.088, 18.848], [1.539, 7.705, 18.512], [4.617, 3.088, 18.848], [4.617, 7.705, 18.512]]}}, {"contact_face": "(100)", "contact_strains_percent": [4.8, 4.8], "area_angstrom2": 47.4, "formula": "C45Pt20Sc16Si50", "electron_barrier_eV": 0.79, "hole_barrier_eV": 1.43, "interface_energy_J_per_m2": 1.19, "k_mesh": [4, 4, 1], "largest_force_eV_per_angstrom": 0.088, "relaxation_settled": true, "thickest_mixed_layer_angstrom": 0.0, "contact_atoms": 36, "contact_atoms_over_3.6_angstrom_from_the_semiconductors": 24, "structure_from_the_learned_potential": {"lattice_angstrom": [[3.079, 6.157, 0.0], [-6.157, 3.079, 0.0], [2.306, -2.336, 35.289]], "species": ["Pt", "Pt", "Pt", "Pt", "Sc", "Sc", "Sc", "Sc", "Pt", "Pt", "Pt", "Pt", "Si", "Si", "Si", "Si", "Si", "C", "C", "C", "C", "C", "Si", "Si", "Si", "Si", "Si", "C", "C", "C", "C", "C", "Si", "Si", "Si", "Si", "Si", "C", "C", "C", "C", "C", "Si", "Si", "Si", "Si", "Si", "C", "C", "C", "C", "C", "Si", "Si", "Si", "Si", "Si", "C", "C", "C", "C", "C", "Si", "Si", "Si", "Si", "Si", "C", "C", "C", "C", "C", "Si", "Si", "Si", "Si", "Si", "C", "C", "C", "C", "C", "Si", "Si", "Si", "Si", "Si", "C", "C", "C", "C", "C", "Si", "Si", "Si", "Si", "Si", "C", "C", "C", "C", "C", "Si", "Si", "Si", "Si", "Si", "Pt", "Pt", "Pt", "Pt", "Sc", "Sc", "Sc", "Sc", "Pt", "Pt", "Pt", "Pt", "Sc", "Sc", "Sc", "Sc", "Pt", "Pt", "Pt", "Pt", "Sc", "Sc", "Sc", "Sc"], "cartesian_positions_angstrom": [[-4.777, 3.76, -15.288], [-1.367, 2.453, -15.268], [-0.187, 5.385, -15.092], [-2.876, 6.967, -15.093], [0.932, 3.124, -13.672], [2.164, 6.152, -13.648], [-2.42, 4.66, -13.346], [-0.636, 7.68, -13.31], [-4.824, 3.93, -12.483], [-1.306, 2.278, -12.464], [-3.045, 7.328, -12.155], [-0.029, 5.008, -12.156], [1.539, 4.625, -10.395], [-1.716, 4.626, -10.346], [-1.927, 1.578, -10.331], [-4.234, 4.587, -10.332], [-1.362, 7.694, -10.344], [-4.618, 6.155, -9.306], [1.538, 6.169, -9.304], [-4.595, 3.083, -9.235], [-1.561, 3.082, -9.233], [-1.539, 6.161, -9.231], [-0.003, 3.062, -8.205], [0.003, 0.025, -8.205], [-3.081, 6.18, -8.168], [0.002, 6.142, -8.168], [-3.078, 3.083, -8.125], [-3.088, 7.721, -7.093], [0.006, 4.601, -7.092], [-0.001, 1.542, -7.09], [-3.086, 4.638, -7.067], [0.004, 7.685, -7.068], [1.538, 4.62, -5.994], [-1.536, 4.62, -5.992], [-1.545, 7.698, -5.993], [-1.535, 1.537, -5.988], [-4.624, 4.624, -5.987], [-4.619, 3.081, -4.9], [1.538, 3.083, -4.898], [1.54, 6.156, -4.898], [-1.539, 3.079, -4.901], [-1.54, 6.16, -4.9], [0.0, 6.157, -3.81], [-3.079, 3.079, -3.81], [-3.079, 6.157, -3.81], [0.0, 0.0, -3.81], [0.0, 3.079, -3.81], [-3.079, 1.539, -2.721], [-3.079, 4.618, -2.721], [-3.079, 7.696, -2.721], [0.0, 1.539, -2.721], [0.0, 4.618, -2.721], [1.539, 4.618, -1.633], [-1.539, 1.539, -1.633], [-1.539, 4.618, -1.633], [-1.539, 7.696, -1.633], [-4.618, 4.618, -1.633], [1.539, 6.157, -0.544], [-1.539, 3.079, -0.544], [-1.539, 6.157, -0.544], [-4.618, 3.079, -0.544], [1.539, 3.079, -0.544], [-3.079, 6.157, 0.544], [0.0, 0.0, 0.544], [0.0, 3.079, 0.544], [0.0, 6.157, 0.544], [-3.079, 3.079, 0.544], [-3.079, 7.696, 1.633], [0.0, 1.539, 1.633], [0.0, 4.618, 1.633], [-3.079, 1.539, 1.633], [-3.079, 4.618, 1.633], [-1.539, 4.618, 2.721], [-1.539, 7.696, 2.721], [-4.618, 4.618, 2.721], [1.539, 4.618, 2.721], [-1.539, 1.539, 2.721], [-1.539, 6.157, 3.81], [-4.618, 3.079, 3.81], [1.539, 3.079, 3.81], [1.539, 6.157, 3.81], [-1.539, 3.079, 3.81], [-0.0, 3.082, 4.904], [0.0, 6.155, 4.904], [-3.078, 3.073, 4.904], [-3.075, 6.16, 4.899], [-0.003, -0.008, 4.9], [-0.017, 1.531, 5.978], [-3.062, 4.622, 5.979], [-3.077, 7.694, 6.001], [-0.02, 7.686, 6.002], [0.02, 4.624, 6.003], [-4.618, 4.615, 7.036], [-1.558, 1.535, 7.08], [-1.52, 4.614, 7.08], [-1.558, 7.695, 7.116], [1.562, 4.612, 7.115], [-1.54, 3.075, 8.145], [-4.618, 3.097, 8.144], [-4.618, 6.132, 8.145], [1.546, 6.154, 8.214], [-1.547, 6.152, 8.216], [-3.112, 5.765, 9.239], [0.034, 0.383, 9.237], [-0.003, 2.896, 9.258], [-3.073, 3.249, 9.259], [0.001, 6.154, 9.305], [-0.365, 4.585, 11.067], [-2.709, 1.561, 11.068], [-3.816, 6.359, 11.38], [-5.426, 2.877, 11.381], [-3.028, 3.967, 12.247], [-0.044, 2.184, 12.271], [1.538, 5.533, 12.565], [-1.54, 6.776, 12.548], [-0.691, 4.459, 14.014], [-2.382, 1.696, 14.003], [-4.047, 6.262, 14.185], [-5.202, 2.984, 14.171], [-0.05, 2.217, 15.538], [-3.03, 3.945, 15.495], [1.572, 5.444, 15.618], [-1.566, 6.86, 15.574], [-0.611, 4.585, 17.113], [-4.011, 6.165, 17.154], [-2.446, 1.582, 17.038], [-5.246, 3.052, 17.092], [-0.092, 2.274, 18.684], [-3.014, 3.898, 18.573], [1.64, 5.401, 18.715], [-1.594, 6.867, 18.599]]}, "structure_relaxed_in_r2scan": {"lattice_angstrom": [[3.079, 6.157, 0.0], [-6.157, 3.079, 0.0], [2.31, -2.329, 35.298]], "species": ["Pt", "Pt", "Pt", "Pt", "Sc", "Sc", "Sc", "Sc", "Pt", "Pt", "Pt", "Pt", "Si", "Si", "Si", "Si", "Si", "C", "C", "C", "C", "C", "Si", "Si", "Si", "Si", "Si", "C", "C", "C", "C", "C", "Si", "Si", "Si", "Si", "Si", "C", "C", "C", "C", "C", "Si", "Si", "Si", "Si", "Si", "C", "C", "C", "C", "C", "Si", "Si", "Si", "Si", "Si", "C", "C", "C", "C", "C", "Si", "Si", "Si", "Si", "Si", "C", "C", "C", "C", "C", "Si", "Si", "Si", "Si", "Si", "C", "C", "C", "C", "C", "Si", "Si", "Si", "Si", "Si", "C", "C", "C", "C", "C", "Si", "Si", "Si", "Si", "Si", "C", "C", "C", "C", "C", "Si", "Si", "Si", "Si", "Si", "Pt", "Pt", "Pt", "Pt", "Sc", "Sc", "Sc", "Sc", "Pt", "Pt", "Pt", "Pt", "Sc", "Sc", "Sc", "Sc", "Pt", "Pt", "Pt", "Pt", "Sc", "Sc", "Sc", "Sc"], "cartesian_positions_angstrom": [[-4.809, 3.767, -15.321], [-1.353, 2.459, -15.3], [-0.213, 5.411, -15.106], [-2.829, 6.92, -15.097], [0.917, 3.142, -13.686], [2.17, 6.136, -13.686], [-2.393, 4.691, -13.315], [-0.666, 7.64, -13.289], [-4.805, 3.96, -12.508], [-1.338, 2.23, -12.499], [-3.086, 7.378, -12.126], [0.01, 4.974, -12.127], [1.538, 4.621, -10.35], [-1.689, 4.638, -10.329], [-1.895, 1.573, -10.331], [-4.26, 4.588, -10.33], [-1.384, 7.682, -10.327], [-4.611, 6.15, -9.293], [1.532, 6.169, -9.291], [-4.594, 3.082, -9.237], [-1.562, 3.08, -9.236], [-1.54, 6.16, -9.217], [-0.007, 3.058, -8.198], [0.007, 0.024, -8.198], [-3.079, 6.179, -8.157], [0.0, 6.138, -8.157], [-3.078, 3.08, -8.122], [-3.085, 7.718, -7.088], [0.007, 4.598, -7.088], [-0.0, 1.541, -7.088], [-3.085, 4.633, -7.066], [0.006, 7.684, -7.066], [1.539, 4.619, -5.991], [-1.536, 4.617, -5.989], [-1.542, 7.698, -5.989], [-1.534, 1.536, -5.986], [-4.623, 4.623, -5.986], [-4.619, 3.081, -4.901], [1.538, 3.082, -4.898], [1.54, 6.155, -4.898], [-1.538, 3.078, -4.901], [-1.539, 6.158, -4.902], [0.0, 6.157, -3.81], [-3.079, 3.079, -3.81], [-3.079, 6.157, -3.81], [0.0, 0.0, -3.81], [0.0, 3.079, -3.81], [-3.079, 1.539, -2.721], [-3.079, 4.618, -2.721], [-3.079, 7.696, -2.721], [0.0, 1.539, -2.721], [0.0, 4.618, -2.721], [1.539, 4.618, -1.633], [-1.539, 1.539, -1.633], [-1.539, 4.618, -1.633], [-1.539, 7.696, -1.633], [-4.618, 4.618, -1.633], [1.539, 6.157, -0.544], [-1.539, 3.079, -0.544], [-1.539, 6.157, -0.544], [-4.618, 3.079, -0.544], [1.539, 3.079, -0.544], [-3.079, 6.157, 0.544], [0.0, 0.0, 0.544], [0.0, 3.079, 0.544], [0.0, 6.157, 0.544], [-3.079, 3.079, 0.544], [-3.079, 7.696, 1.633], [0.0, 1.539, 1.633], [0.0, 4.618, 1.633], [-3.079, 1.539, 1.633], [-3.079, 4.618, 1.633], [-1.539, 4.618, 2.721], [-1.539, 7.696, 2.721], [-4.618, 4.618, 2.721], [1.539, 4.618, 2.721], [-1.539, 1.539, 2.721], [-1.539, 6.157, 3.81], [-4.618, 3.079, 3.81], [1.539, 3.079, 3.81], [1.539, 6.157, 3.81], [-1.539, 3.079, 3.81], [0.001, 3.081, 4.899], [-0.0, 6.157, 4.9], [-3.08, 3.075, 4.899], [-3.076, 6.161, 4.896], [-0.003, -0.005, 4.896], [-0.015, 1.534, 5.976], [-3.065, 4.623, 5.977], [-3.08, 7.696, 5.996], [-0.021, 7.69, 5.997], [0.02, 4.624, 5.997], [-4.619, 4.617, 7.032], [-1.561, 1.538, 7.067], [-1.518, 4.617, 7.068], [-1.562, 7.702, 7.106], [1.56, 4.61, 7.106], [-1.54, 3.078, 8.13], [-4.62, 3.1, 8.143], [-4.618, 6.133, 8.145], [1.544, 6.162, 8.2], [-1.547, 6.15, 8.202], [-3.11, 5.795, 9.233], [0.027, 0.356, 9.232], [-0.017, 2.923, 9.242], [-3.064, 3.227, 9.242], [-0.001, 6.161, 9.268], [-0.318, 4.618, 11.044], [-2.742, 1.533, 11.05], [-3.779, 6.309, 11.402], [-5.435, 2.92, 11.394], [-2.975, 3.939, 12.262], [-0.081, 2.207, 12.265], [1.556, 5.518, 12.56], [-1.538, 6.797, 12.564], [-0.651, 4.47, 14.033], [-2.399, 1.679, 14.028], [-4.125, 6.241, 14.199], [-5.131, 2.994, 14.187], [-0.08, 2.193, 15.546], [-2.999, 3.967, 15.515], [1.593, 5.448, 15.61], [-1.588, 6.854, 15.584], [-0.555, 4.578, 17.112], [-4.062, 6.169, 17.152], [-2.494, 1.597, 17.039], [-5.212, 3.042, 17.092], [-0.097, 2.274, 18.69], [-3.019, 3.929, 18.578], [1.649, 5.406, 18.711], [-1.605, 6.846, 18.589]]}}, {"contact_face": "(100)", "contact_strains_percent": [-6.3, -6.3], "area_angstrom2": 37.9, "formula": "C36Pt20Sc16Si40", "electron_barrier_eV": 0.53, "hole_barrier_eV": 1.69, "interface_energy_J_per_m2": 1.22, "k_mesh": [4, 4, 1], "largest_force_eV_per_angstrom": 0.073, "relaxation_settled": true, "thickest_mixed_layer_angstrom": 0.0, "contact_atoms": 36, "contact_atoms_over_3.6_angstrom_from_the_semiconductors": 28, "structure_from_the_learned_potential": {"lattice_angstrom": [[6.157, 0.0, 0.0], [0.0, 6.157, 0.0], [-0.004, -0.036, 37.571]], "species": ["Sc", "Sc", "Sc", "Sc", "Pt", "Pt", "Pt", "Pt", "Si", "Si", "Si", "Si", "C", "C", "C", "C", "Si", "Si", "Si", "Si", "C", "C", "C", "C", "Si", "Si", "Si", "Si", "C", "C", "C", "C", "Si", "Si", "Si", "Si", "C", "C", "C", "C", "Si", "Si", "Si", "Si", "C", "C", "C", "C", "Si", "Si", "Si", "Si", "C", "C", "C", "C", "Si", "Si", "Si", "Si", "C", "C", "C", "C", "Si", "Si", "Si", "Si", "C", "C", "C", "C", "Si", "Si", "Si", "Si", "C", "C", "C", "C", "Si", "Si", "Si", "Si", "Pt", "Pt", "Pt", "Pt", "Sc", "Sc", "Sc", "Sc", "Pt", "Pt", "Pt", "Pt", "Sc", "Sc", "Sc", "Sc", "Pt", "Pt", "Pt", "Pt", "Sc", "Sc", "Sc", "Sc", "Pt", "Pt", "Pt", "Pt"], "cartesian_positions_angstrom": [[4.621, 3.101, -13.938], [1.543, 3.101, -13.938], [4.621, 0.022, -13.937], [1.543, 0.022, -13.937], [3.081, 4.637, -12.184], [3.081, 1.559, -12.184], [0.002, 1.559, -12.184], [0.002, 4.637, -12.184], [1.54, 4.623, -10.362], [1.54, 1.544, -10.362], [4.618, 1.544, -10.362], [4.618, 4.623, -10.362], [4.617, 3.084, -9.261], [1.538, 3.084, -9.261], [1.538, 0.005, -9.261], [4.617, 6.162, -9.261], [6.157, 3.083, -8.17], [3.078, 3.083, -8.17], [-0.001, 0.004, -8.171], [3.078, 0.003, -8.171], [6.156, 4.622, -7.085], [6.156, 1.543, -7.086], [3.077, 1.542, -7.086], [3.077, 4.622, -7.084], [4.617, 4.62, -5.988], [4.617, 1.541, -5.99], [1.538, 4.619, -5.988], [1.539, 1.541, -5.99], [1.539, 0.002, -4.903], [1.539, 3.079, -4.902], [4.617, 0.002, -4.903], [4.617, 3.079, -4.902], [3.079, 3.079, -3.81], [3.079, 0.0, -3.81], [6.157, 3.079, -3.81], [6.157, 0.0, -3.81], [3.079, 4.618, -2.721], [3.079, 1.539, -2.721], [6.157, 4.618, -2.721], [6.157, 1.539, -2.721], [4.618, 1.539, -1.633], [4.618, 4.618, -1.633], [1.539, 1.539, -1.633], [1.539, 4.618, -1.633], [4.618, 3.079, -0.544], [4.618, 0.0, -0.544], [1.539, 3.079, -0.544], [1.539, 0.0, -0.544], [0.0, 0.0, 0.544], [0.0, 3.079, 0.544], [3.079, 0.0, 0.544], [3.079, 3.079, 0.544], [0.0, 1.539, 1.633], [0.0, 4.618, 1.633], [3.079, 1.539, 1.633], [3.079, 4.618, 1.633], [1.539, 4.618, 2.721], [1.539, 1.539, 2.721], [4.618, 4.618, 2.721], [4.618, 1.539, 2.721], [1.539, 0.0, 3.81], [1.539, 3.079, 3.81], [4.618, 0.0, 3.81], [4.618, 3.079, 3.81], [3.079, 3.077, 4.897], [3.079, -0.002, 4.897], [6.158, 3.077, 4.897], [6.157, -0.002, 4.896], [-0.0, 1.537, 5.992], [3.078, 1.537, 5.992], [0.0, 4.616, 5.992], [3.078, 4.616, 5.992], [1.54, 1.536, 7.077], [1.54, 4.613, 7.076], [4.618, 1.535, 7.077], [4.618, 4.614, 7.077], [4.618, -0.005, 8.167], [1.54, -0.005, 8.166], [1.54, 3.074, 8.168], [4.618, 3.074, 8.167], [3.08, 6.151, 9.266], [0.002, 3.073, 9.266], [6.159, 6.151, 9.266], [3.081, 3.073, 9.267], [6.149, 1.532, 11.089], [6.149, 4.611, 11.089], [3.07, 1.532, 11.089], [3.07, 4.611, 11.089], [4.61, 6.15, 12.837], [4.61, 3.071, 12.837], [1.531, 3.071, 12.838], [1.531, 6.149, 12.838], [3.07, 1.531, 14.605], [3.07, 4.61, 14.605], [6.148, 1.532, 14.605], [6.148, 4.61, 14.605], [1.534, 6.148, 16.424], [1.534, 3.069, 16.424], [4.612, 6.148, 16.424], [4.612, 3.069, 16.424], [3.071, 1.529, 18.233], [3.071, 4.607, 18.233], [6.15, 1.529, 18.233], [6.15, 4.607, 18.233], [1.536, 6.145, 20.044], [1.536, 3.066, 20.045], [4.615, 6.145, 20.044], [4.615, 3.066, 20.045], [3.075, 1.527, 21.863], [3.075, 4.606, 21.863], [6.154, 1.527, 21.862], [6.154, 4.606, 21.862]]}, "structure_relaxed_in_r2scan": {"lattice_angstrom": [[6.157, 0.0, 0.0], [0.0, 6.157, 0.0], [-0.005, -0.015, 38.144]], "species": ["Sc", "Sc", "Sc", "Sc", "Pt", "Pt", "Pt", "Pt", "Si", "Si", "Si", "Si", "C", "C", "C", "C", "Si", "Si", "Si", "Si", "C", "C", "C", "C", "Si", "Si", "Si", "Si", "C", "C", "C", "C", "Si", "Si", "Si", "Si", "C", "C", "C", "C", "Si", "Si", "Si", "Si", "C", "C", "C", "C", "Si", "Si", "Si", "Si", "C", "C", "C", "C", "Si", "Si", "Si", "Si", "C", "C", "C", "C", "Si", "Si", "Si", "Si", "C", "C", "C", "C", "Si", "Si", "Si", "Si", "C", "C", "C", "C", "Si", "Si", "Si", "Si", "Pt", "Pt", "Pt", "Pt", "Sc", "Sc", "Sc", "Sc", "Pt", "Pt", "Pt", "Pt", "Sc", "Sc", "Sc", "Sc", "Pt", "Pt", "Pt", "Pt", "Sc", "Sc", "Sc", "Sc", "Pt", "Pt", "Pt", "Pt"], "cartesian_positions_angstrom": [[4.618, 3.084, -14.053], [1.539, 3.084, -14.053], [4.618, 0.006, -14.053], [1.539, 0.006, -14.053], [3.079, 4.623, -12.229], [3.079, 1.544, -12.229], [0.0, 1.544, -12.229], [0.0, 4.623, -12.229], [1.54, 4.621, -10.357], [1.539, 1.542, -10.357], [4.618, 1.542, -10.356], [4.618, 4.62, -10.356], [4.618, 3.081, -9.265], [1.539, 3.081, -9.266], [1.539, 0.002, -9.265], [4.618, 6.16, -9.265], [6.157, 3.081, -8.177], [3.078, 3.08, -8.177], [-0.0, 0.002, -8.176], [3.079, 0.002, -8.176], [6.157, 4.619, -7.084], [6.157, 1.541, -7.084], [3.078, 1.541, -7.084], [3.078, 4.619, -7.084], [4.617, 4.619, -5.992], [4.618, 1.54, -5.992], [1.539, 4.619, -5.992], [1.539, 1.54, -5.992], [1.539, 0.001, -4.9], [1.539, 3.079, -4.901], [4.618, 0.001, -4.9], [4.618, 3.079, -4.901], [3.079, 3.079, -3.81], [3.079, 0.0, -3.81], [6.157, 3.079, -3.81], [6.157, 0.0, -3.81], [3.079, 4.618, -2.721], [3.079, 1.539, -2.721], [6.157, 4.618, -2.721], [6.157, 1.539, -2.721], [4.618, 1.539, -1.633], [4.618, 4.618, -1.633], [1.539, 1.539, -1.633], [1.539, 4.618, -1.633], [4.618, 3.079, -0.544], [4.618, 0.0, -0.544], [1.539, 3.079, -0.544], [1.539, 0.0, -0.544], [0.0, 0.0, 0.544], [0.0, 3.079, 0.544], [3.079, 0.0, 0.544], [3.079, 3.079, 0.544], [0.0, 1.539, 1.633], [0.0, 4.618, 1.633], [3.079, 1.539, 1.633], [3.079, 4.618, 1.633], [1.539, 4.618, 2.721], [1.539, 1.539, 2.721], [4.618, 4.618, 2.721], [4.618, 1.539, 2.721], [1.539, 0.0, 3.81], [1.539, 3.079, 3.81], [4.618, 0.0, 3.81], [4.618, 3.079, 3.81], [3.078, 3.079, 4.892], [3.078, 0.0, 4.892], [6.157, 3.079, 4.892], [6.157, 0.0, 4.892], [-0.0, 1.539, 5.978], [3.078, 1.539, 5.978], [-0.0, 4.618, 5.978], [3.078, 4.618, 5.978], [1.539, 1.539, 7.063], [1.539, 4.617, 7.062], [4.618, 1.539, 7.062], [4.618, 4.617, 7.062], [4.618, -0.001, 8.145], [1.539, -0.001, 8.145], [1.539, 3.078, 8.145], [4.618, 3.078, 8.145], [3.078, 6.156, 9.226], [-0.0, 3.077, 9.226], [6.157, 6.156, 9.226], [3.078, 3.077, 9.226], [6.155, 1.538, 11.095], [6.155, 4.616, 11.095], [3.076, 1.538, 11.095], [3.076, 4.616, 11.095], [4.615, 6.154, 12.905], [4.615, 3.076, 12.905], [1.536, 3.076, 12.905], [1.536, 6.154, 12.906], [3.074, 1.534, 14.792], [3.074, 4.613, 14.792], [6.153, 1.534, 14.792], [6.153, 4.613, 14.792], [1.535, 6.151, 16.639], [1.535, 3.072, 16.639], [4.614, 6.151, 16.639], [4.614, 3.072, 16.639], [3.075, 1.532, 18.493], [3.075, 4.61, 18.493], [6.153, 1.532, 18.493], [6.153, 4.61, 18.493], [1.535, 6.149, 20.358], [1.535, 3.07, 20.358], [4.614, 6.149, 20.358], [4.614, 3.07, 20.358], [3.074, 1.53, 22.18], [3.074, 4.609, 22.18], [6.152, 1.53, 22.18], [6.152, 4.609, 22.18]]}}, {"contact_face": "(210)", "contact_strains_percent": [4.8, -6.3], "area_angstrom2": 47.4, "formula": "C45Pt17Sc17Si50", "electron_barrier_eV": 0.75, "hole_barrier_eV": 1.47, "interface_energy_J_per_m2": 1.4, "rough_electron_barriers_at_the_semiconductors_upper_and_lower_faces_from_the_field_in_its_middle_eV": [1.12, 0.38], "k_mesh": [4, 4, 1], "largest_force_eV_per_angstrom": 0.11, "relaxation_settled": true, "thickest_mixed_layer_angstrom": 0.0, "contact_atoms": 34, "contact_atoms_over_3.6_angstrom_from_the_semiconductors": 21, "structure_from_the_learned_potential": {"lattice_angstrom": [[3.079, 6.157, 0.0], [-6.157, 3.079, 0.0], [0.579, 2.73, 34.793]], "species": ["Sc", "Sc", "Pt", "Pt", "Sc", "Sc", "Pt", "Sc", "Sc", "Pt", "Pt", "Si", "Si", "Si", "Si", "Si", "Si", "C", "C", "C", "C", "C", "Si", "Si", "Si", "Si", "Si", "C", "C", "C", "C", "C", "Si", "Si", "Si", "Si", "Si", "C", "C", "C", "C", "C", "Si", "Si", "Si", "Si", "Si", "C", "C", "C", "C", "C", "Si", "Si", "Si", "Si", "Si", "C", "C", "C", "C", "C", "Si", "Si", "Si", "Si", "Si", "C", "C", "C", "C", "C", "Si", "Si", "Si", "Si", "Si", "C", "C", "C", "C", "C", "Si", "Si", "Si", "Si", "Si", "C", "C", "C", "C", "C", "Si", "Si", "Si", "Si", "Si", "C", "C", "C", "C", "C", "Si", "Si", "Si", "Si", "Sc", "Pt", "Pt", "Pt", "Sc", "Sc", "Pt", "Sc", "Sc", "Pt", "Pt", "Sc", "Sc", "Pt", "Pt", "Sc", "Sc", "Pt", "Pt", "Sc", "Sc", "Pt", "Pt"], "cartesian_positions_angstrom": [[0.445, 4.38, -15.934], [-1.085, 1.451, -15.751], [-0.656, 6.938, -15.225], [-2.147, 3.793, -14.94], [-4.827, 3.262, -14.326], [-3.11, 6.242, -14.231], [1.694, 5.608, -13.927], [-0.251, 3.934, -12.801], [-2.768, 1.612, -12.782], [-3.07, 4.379, -12.236], [-0.033, 1.327, -12.158], [-3.132, 7.978, -11.997], [-4.62, 4.62, -10.413], [-1.447, 4.616, -10.383], [-1.297, 7.717, -10.366], [1.31, 4.628, -10.336], [-1.602, 1.541, -10.321], [-1.532, 6.171, -9.288], [1.529, 3.072, -9.284], [-4.597, 3.095, -9.272], [-1.534, 3.09, -9.24], [1.51, 6.158, -9.234], [-3.08, 6.17, -8.203], [-3.074, 9.227, -8.189], [0.003, 3.068, -8.162], [-3.074, 3.1, -8.158], [-0.012, 6.164, -8.145], [-3.078, 7.695, -7.096], [-3.078, 4.639, -7.087], [0.002, 1.528, -7.086], [-0.003, 4.615, -7.077], [-3.084, 1.552, -7.073], [-4.617, 4.621, -5.991], [1.542, 4.618, -5.993], [-1.538, 1.539, -5.989], [-1.544, 7.701, -5.989], [-1.542, 4.621, -5.987], [-4.619, 3.082, -4.901], [1.539, 3.081, -4.901], [1.54, 6.156, -4.902], [-1.54, 3.08, -4.901], [-1.54, 6.16, -4.9], [0.0, 6.157, -3.81], [-3.079, 3.079, -3.81], [-3.079, 6.157, -3.81], [0.0, 0.0, -3.81], [0.0, 3.079, -3.81], [-3.079, 1.539, -2.721], [-3.079, 4.618, -2.721], [-3.079, 7.696, -2.721], [0.0, 1.539, -2.721], [0.0, 4.618, -2.721], [1.539, 4.618, -1.633], [-1.539, 1.539, -1.633], [-1.539, 4.618, -1.633], [-1.539, 7.696, -1.633], [-4.618, 4.618, -1.633], [1.539, 6.157, -0.544], [-1.539, 3.079, -0.544], [-1.539, 6.157, -0.544], [-4.618, 3.079, -0.544], [1.539, 3.079, -0.544], [-3.079, 6.157, 0.544], [0.0, 0.0, 0.544], [0.0, 3.079, 0.544], [0.0, 6.157, 0.544], [-3.079, 3.079, 0.544], [-3.079, 7.696, 1.633], [0.0, 1.539, 1.633], [0.0, 4.618, 1.633], [-3.079, 1.539, 1.633], [-3.079, 4.618, 1.633], [-1.539, 4.618, 2.721], [-1.539, 7.696, 2.721], [-4.618, 4.618, 2.721], [1.539, 4.618, 2.721], [-1.539, 1.539, 2.721], [-1.539, 6.157, 3.81], [-4.618, 3.079, 3.81], [1.539, 3.079, 3.81], [1.539, 6.157, 3.81], [-1.539, 3.079, 3.81], [0.003, 3.079, 4.909], [-0.004, 6.156, 4.906], [-3.08, 3.079, 4.903], [-3.078, 6.154, 4.904], [0.004, -0.007, 4.902], [-3.07, 7.692, 5.989], [-0.007, 4.621, 5.995], [0.011, 1.528, 5.988], [-3.079, 4.614, 5.996], [-0.013, 7.702, 5.989], [-1.539, 1.542, 7.055], [1.551, 4.603, 7.08], [-1.552, 4.644, 7.11], [-4.605, 4.618, 7.106], [-1.549, 7.666, 7.116], [1.521, 3.08, 8.126], [1.574, 6.172, 8.137], [-1.58, 3.071, 8.161], [-1.522, 6.154, 8.195], [-4.612, 3.053, 8.229], [0.013, 3.106, 9.148], [0.027, 6.187, 9.236], [-0.011, 0.105, 9.289], [-3.07, 2.853, 9.333], [-3.128, 6.12, 9.739], [0.222, 1.729, 11.075], [2.267, 5.181, 11.269], [-3.081, 4.031, 11.474], [-0.403, 4.402, 11.524], [-2.352, 1.387, 11.652], [-1.672, 6.52, 12.563], [-4.248, 6.046, 13.036], [-5.383, 2.976, 13.083], [1.02, 5.457, 13.817], [-0.666, 2.14, 13.898], [-1.778, 4.565, 14.418], [-3.27, 1.576, 14.69], [-2.824, 7.098, 15.321], [-4.27, 4.072, 15.481], [0.738, 3.461, 15.985], [-0.738, 0.354, 16.019], [-0.376, 5.841, 16.628], [-1.824, 2.874, 16.807], [-2.935, 5.338, 17.529], [-4.536, 2.183, 17.574], [2.079, 4.658, 18.241], [0.596, 1.654, 18.224]]}, "structure_relaxed_in_r2scan": {"lattice_angstrom": [[3.079, 6.157, 0.0], [-6.157, 3.079, 0.0], [0.586, 2.683, 34.804]], "species": ["Sc", "Sc", "Pt", "Pt", "Sc", "Sc", "Pt", "Sc", "Sc", "Pt", "Pt", "Si", "Si", "Si", "Si", "Si", "Si", "C", "C", "C", "C", "C", "Si", "Si", "Si", "Si", "Si", "C", "C", "C", "C", "C", "Si", "Si", "Si", "Si", "Si", "C", "C", "C", "C", "C", "Si", "Si", "Si", "Si", "Si", "C", "C", "C", "C", "C", "Si", "Si", "Si", "Si", "Si", "C", "C", "C", "C", "C", "Si", "Si", "Si", "Si", "Si", "C", "C", "C", "C", "C", "Si", "Si", "Si", "Si", "Si", "C", "C", "C", "C", "C", "Si", "Si", "Si", "Si", "Si", "C", "C", "C", "C", "C", "Si", "Si", "Si", "Si", "Si", "C", "C", "C", "C", "C", "Si", "Si", "Si", "Si", "Sc", "Pt", "Pt", "Pt", "Sc", "Sc", "Pt", "Sc", "Sc", "Pt", "Pt", "Sc", "Sc", "Pt", "Pt", "Sc", "Sc", "Pt", "Pt", "Sc", "Sc", "Pt", "Pt"], "cartesian_positions_angstrom": [[0.495, 4.426, -15.94], [-1.076, 1.484, -15.677], [-0.687, 6.938, -15.176], [-2.15, 3.894, -15.026], [-4.83, 3.296, -14.318], [-3.156, 6.29, -14.237], [1.633, 5.661, -13.864], [-0.267, 3.945, -12.85], [-2.778, 1.706, -12.77], [-3.093, 4.424, -12.231], [-0.029, 1.341, -12.159], [-3.1, 7.926, -11.994], [-4.625, 4.614, -10.401], [-1.454, 4.594, -10.377], [-1.327, 7.714, -10.336], [1.344, 4.601, -10.337], [-1.603, 1.531, -10.318], [-1.526, 6.15, -9.289], [1.531, 3.055, -9.273], [-4.592, 3.092, -9.258], [-1.533, 3.074, -9.24], [1.509, 6.142, -9.245], [-3.076, 6.158, -8.197], [-3.075, 9.219, -8.187], [0.003, 3.054, -8.157], [-3.071, 3.095, -8.152], [-0.01, 6.151, -8.146], [-3.076, 7.688, -7.097], [-3.073, 4.632, -7.082], [-0.0, 1.519, -7.083], [-0.001, 4.605, -7.078], [-3.081, 1.541, -7.076], [-4.616, 4.615, -5.991], [1.543, 4.612, -5.992], [-1.539, 1.533, -5.987], [-1.542, 7.697, -5.99], [-1.539, 4.617, -5.985], [-4.618, 3.078, -4.904], [1.54, 3.076, -4.904], [1.54, 6.152, -4.904], [-1.54, 3.076, -4.903], [-1.538, 6.158, -4.903], [0.0, 6.157, -3.81], [-3.079, 3.079, -3.81], [-3.079, 6.157, -3.81], [0.0, 0.0, -3.81], [0.0, 3.079, -3.81], [-3.079, 1.539, -2.721], [-3.079, 4.618, -2.721], [-3.079, 7.696, -2.721], [0.0, 1.539, -2.721], [0.0, 4.618, -2.721], [1.539, 4.618, -1.633], [-1.539, 1.539, -1.633], [-1.539, 4.618, -1.633], [-1.539, 7.696, -1.633], [-4.618, 4.618, -1.633], [1.539, 6.157, -0.544], [-1.539, 3.079, -0.544], [-1.539, 6.157, -0.544], [-4.618, 3.079, -0.544], [1.539, 3.079, -0.544], [-3.079, 6.157, 0.544], [0.0, 0.0, 0.544], [0.0, 3.079, 0.544], [0.0, 6.157, 0.544], [-3.079, 3.079, 0.544], [-3.079, 7.696, 1.633], [0.0, 1.539, 1.633], [0.0, 4.618, 1.633], [-3.079, 1.539, 1.633], [-3.079, 4.618, 1.633], [-1.539, 4.618, 2.721], [-1.539, 7.696, 2.721], [-4.618, 4.618, 2.721], [1.539, 4.618, 2.721], [-1.539, 1.539, 2.721], [-1.539, 6.157, 3.81], [-4.618, 3.079, 3.81], [1.539, 3.079, 3.81], [1.539, 6.157, 3.81], [-1.539, 3.079, 3.81], [0.003, 3.081, 4.904], [-0.005, 6.156, 4.902], [-3.081, 3.08, 4.9], [-3.08, 6.156, 4.901], [0.003, -0.002, 4.898], [-3.071, 7.698, 5.982], [-0.004, 4.621, 5.989], [0.01, 1.532, 5.985], [-3.087, 4.615, 5.99], [-0.013, 7.702, 5.987], [-1.54, 1.54, 7.043], [1.555, 4.61, 7.068], [-1.559, 4.639, 7.086], [-4.609, 4.628, 7.1], [-1.553, 7.671, 7.101], [1.516, 3.09, 8.126], [1.571, 6.174, 8.138], [-1.579, 3.07, 8.15], [-1.519, 6.154, 8.166], [-4.62, 3.06, 8.234], [0.004, 3.16, 9.144], [0.014, 6.138, 9.216], [-0.024, 0.092, 9.287], [-3.07, 2.87, 9.304], [-3.106, 6.114, 9.711], [0.186, 1.758, 11.082], [2.308, 5.182, 11.283], [-3.05, 4.021, 11.477], [-0.406, 4.418, 11.505], [-2.398, 1.367, 11.616], [-1.643, 6.501, 12.639], [-4.233, 6.078, 13.024], [-5.38, 2.984, 13.092], [1.065, 5.518, 13.827], [-0.648, 2.142, 13.894], [-1.771, 4.556, 14.445], [-3.29, 1.569, 14.723], [-2.833, 7.049, 15.362], [-4.24, 4.102, 15.431], [0.735, 3.474, 15.992], [-0.724, 0.349, 16.029], [-0.361, 5.847, 16.762], [-1.808, 2.855, 16.833], [-2.924, 5.299, 17.549], [-4.53, 2.211, 17.551], [2.076, 4.627, 18.263], [0.631, 1.685, 18.21]]}}], "notes_on_the_results": {"notes": ["the search could add or remove atoms at the chemical potentials given, as if from a reservoir, and the interface energy includes what that gained; had the two crystals been their only source, with pure elements left over, the same cells would give 2.02 J/m², or less if those elements reacted in turn"]}, "run_times": ["structure search with the learned potential PET-MAD, 5 runs (112 to 152 atoms): 524 to 899 s each on 16 vCPUs (AMD EPYC, Intel Xeon).", "r²SCAN relaxation in our DFT code, 4 runs (112 to 152 atoms): 86 to 147 s each on 16 vCPUs (Intel Xeon).", "r²SCAN single point in our DFT code (152 atoms): 618 s on 16 vCPUs (Intel Xeon).", "r²SCAN single point in our DFT code, 3 runs (112 to 131 atoms): 137 to 190 s each on 16 vCPUs (Intel Xeon)."]}